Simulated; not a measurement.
{"formula": "W3O7F", "space_group": "Cmmm", "property": "relaxed structure and formation energy", "method": {"name": "r²SCAN+U (U = 3 eV on W)", "program": "dft", "known_error": "On oxides and halides with a U in our tests, it missed measured formation enthalpies by 0.03 eV per atom and volumes by 1% on average. Its competing phases and elements may have used any of our builds. Put on one zero, their energies agreed within 0.13 meV per atom in nine of ten, but about one magnetic run in fifty ended in another state."}, "notes": ["A learned potential took the relaxation's first steps, and DFT finished it. No distortion of lower symmetry was looked for, except any that an order of spins or orbitals brings, so the crystal may be unstable against one.", "The values with spin–orbit coupling rest on a further run, with no atom moved and the spins started along c. All the others leave it out.", "The hull is built from a list of measured and predicted phases of these elements, in the same method. Most of those were relaxed by a learned potential and then loosely by DFT, which in a few left the potential's cell as it was.", "The energies of the metals with a U, and of O₂, F₂ and Cl₂, each have a shift that is fitted to measured formation enthalpies.", "In our tests on fluorides of Cr and Co, the method favoured the metal's higher valence by about 0.2 eV per metal atom, which bears on the energy above the hull.", "The states at the Fermi level are averaged over about 0.1 eV.", "A label such as W1 counts that element's sites, in the structure's order.", "The formation energy is relative to W's fitted energy, O₂'s fitted energy and F₂'s fitted energy.", "Our list of phases has no other structure of this formula, so none was compared.", "The relaxed crystal is itself among the listed phases, one from the Materials Project.", "The formation energy isn't corrected for spin–orbit coupling.", "The magnetic orders were compared without spin–orbit coupling, which is strong on W, and can change which is lowest.", "r²SCAN+U can choose the wrong magnetic order, or give one to a crystal that really has none.", "A U can give moments to a compound with one d electron that really has none, as it does the metal SrVO₃, and VO₂, whose ions really pair."], "caution": "Some of these results are doubtful; see the notes after them.", "values": {"formation_energy_eV_per_atom": -2.192, "energy_above_hull_meV_per_atom": 11, "band_gap_eV": 0.0, "states_at_fermi_level_per_eV_per_atom": 0.11, "unenhanced_sommerfeld_coefficient_mJ_per_K2_per_mol_of_atoms": 0.26, "density_g_per_cm3": 8.79, "volume_Å3_per_atom": 11.72, "magnetic_order": "antiferromagnetic", "kind_of_order_is_decided_in_this_method": false, "net_moment_μB_per_formula_unit": 0.0, "band_gap_with_spin_orbit_eV": 0.0, "states_at_fermi_level_with_spin_orbit_per_eV_per_atom": 0.11, "dimensions_of_bonding": 3, "is_polar": false, "nearest_neighbours_Å": {"W–O": 1.9, "W–F": 2.14}, "neighbours": {"W1": "6 O (2 at 1.90 and 4 at 2.02 Å) [WO₆ octahedron, angles 72 to 108°]", "W2": "6 O (2 at 1.90, 2 at 2.00 and 2 at 2.04 Å) and 1 F at 2.14 Å [WO₆F pentagonal bipyramid]", "O1": "2 W at 1.90 Å (180° apart)", "O2": "2 W at 1.90 Å (177° apart)", "O3": "3 W (1 at 2.00, 1 at 2.02 and 1 at 2.04 Å)", "F": "2 W at 2.14 Å (180° apart)"}, "shortest_distances_of_other_pairs_Å": {"W–W": 3.3}, "lowest_mixture_of_other_formulas": [{"formula": "W5O12F3", "space_group": "P-1", "share_of_atoms": 0.606, "formation_energy_eV_per_atom": -2.295, "structure_is_by_analogy": true}, {"formula": "WO2", "space_group": "P4_2/mnm", "share_of_atoms": 0.245, "formation_energy_eV_per_atom": -1.988, "structure_is_from": "the Materials Project"}, {"formula": "W17O47", "space_group": "P2/m", "share_of_atoms": 0.149, "formation_energy_eV_per_atom": -2.182, "structure_is_from": "the Materials Project"}], "energy_above_that_mixture_meV_per_atom": 11}, "structure": {"cell": {"a": 6.247, "b": 10.881, "c": 3.794}, "sites": [["W", "2a", 0, 0, 0], ["W", "4i", 0, 0.3036, 0], ["O", "2d", 0, 0, 0.5], ["O", "4j", 0, 0.3084, 0.5], ["O", "8p", 0.1893, 0.1503, 0], ["F", "2b", 0.5, 0, 0]], "relaxed_in": "r²SCAN+U (U = 3 eV on W)", "before_relaxation": {"source": "a calculated one from the Materials Project", "space_group": "Cmmm", "cell": {"a": 6.379, "b": 11.122, "c": 3.886}, "sites": [["W", "2a", 0, 0, 0], ["W", "4i", 0, 0.3047, 0], ["O", "2d", 0, 0, 0.5], ["O", "4j", 0, 0.3087, 0.5], ["O", "8p", 0.191, 0.15, 0], ["F", "2b", 0.5, 0, 0]]}}, "notes_on_the_results": {"notes": ["Through its 6 O, W1 shares edges with 2 W, and corners with 6 W (W–O–W 140 to 180°). Through its 6 O and 1 F, W2 shares edges with 3 W, and corners with 5 W.", "The magnetic order is undecided, since the lowest states are too close to rank with confidence.", "Occupations of the d shells' natural orbitals, out of 1 for each spin, with U = 3 eV on W: W1, majority 0.96, 0.57, 0.41, 0.36, 0.32 and minority 0.34, 0.30, 0.24, 0.20, 0.09; W2, majority 0.70, 0.57, 0.37, 0.31, 0.29 and minority 0.35, 0.29 × 2, 0.26, 0.23.", "The electrons with a U may settle in several states, and this is the lowest that a search found in this cell.", "A U works against bonds between atoms of Mo or W, and favours moments in their place. In our tests the U stretched the Mo–Mo pairs of four halides 0.6 to 0.7 Å beyond their measured lengths, which r²SCAN alone missed by 0.2 to 0.3. It stretched two other crystals' by 0.2, and left several as they were. In this crystal, atoms of Mo or W have moments, and their polyhedra share edges or faces. Not all such neighbours really bond. But if these do, their moments, their couplings and the gap may be false, and a form with shorter bonds may be more stable. An oxide may also seem much more stable than it is: of 36 with such moments, the U lowered the energy above the hull in 28, and by over 100 meV per atom in 11.", "The crystal comes out as a metal with its U, which suits insulators: a U favours moments, and an order of charges or orbitals that would open a gap can be missed."]}, "run_times": {"relaxation_and_ground_state": ["r²SCAN+U single point, 21 runs: from 8 s (11 atoms, 144 k-points, light settings) to 32 s (22 atoms, 72 k-points, spin-polarised, light settings) on 4 vCPUs (Intel Xeon), summing to 6.1 min.", "r²SCAN+U single point, 10 runs (spin-polarised): from 7 s (22 atoms, 120 k-points, light settings) to 40 s (44 atoms, 60 k-points, light settings) on 16 vCPUs, summing to 2.7 min.", "r²SCAN+U search for the lowest filling of the orbitals, 2 runs (spin-polarised, light settings): 38 s (22 atoms, 12 k-points) and 1.8 min (11 atoms, 32 k-points) on 4 vCPUs (Intel Xeon).", "r²SCAN+U relaxation, 5 runs (spin-polarised): from 8 s (11 atoms, 300 k-points, 6 steps) to 56 s (22 atoms, 352 k-points, 5 steps) on 16 vCPUs, summing to 2.1 min.", "r²SCAN+U single point with band energies (22 atoms, 352 k-points, bands at 244 k-points, spin-polarised): 92 s on 16 vCPUs (Intel Xeon).", "r²SCAN+U single point with density of states (22 atoms, 72 k-points, 576-point k-mesh for the density of states, spin-polarised): 39 s on 16 vCPUs (Intel Xeon).", "r²SCAN+U+SOC single point with density of states (22 atoms, 72 k-points, 576-point k-mesh for the density of states): 93 s on 16 vCPUs (Intel Xeon).", "Together these used 2.8 vCPU-hours."]}}